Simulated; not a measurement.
{"material": "SrHfO₃/LaSc₀.₇₅Y₀.₂₅O₃ on KTaO₃(001)", "family": "junctions of perovskite oxides", "design": {"substrate": "KTaO3", "face": "001", "first": "SrHfO3", "second": "LaSc0.75Y0.25O3"}, "junction": "SrHfO₃/LaSc₀.₇₅Y₀.₂₅O₃ on KTaO₃(001)", "structure": "perovskite", "substrate": "KTaO₃", "face": "(001)", "method": {"program": "dft", "version": "0.2.0 for most permittivities and relaxations of superlattices", "settings": "PAW at 520 eV. Each layer is relaxed in r²SCAN as a strained bulk crystal. Its band edges are those of a dielectric-dependent hybrid, which is PBE0 with its share of exact exchange set once to the inverse of the layer's electronic permittivity in r²SCAN. r²SCAN adds the shifts from a finer k-mesh and from spin–orbit coupling. The potentials at the atoms of an r²SCAN superlattice line up the two layers, whose middles are held while the interfaces relax, and the barriers are the mean of its two interfaces'."}, "check_against_measurements": {"summary": "The barrier for holes was compared with five measured junctions (Schafranek et al., 2011; Treske et al., 2015; Baniecki et al., 2017; Kim et al., 2019; Hoffmann et al., 2026), which are too few for a verdict. Two of the five are photoemission values that their authors think 0.3 and 0.4 eV too small, and two more junctions were left out since laboratories disagree. Its mean error was 0.58 eV in a value, more than the measured values' mean size of 0.34 eV, and 0.43 eV in a change between two junctions, which beats predicting no change (0.73 eV) only through one of the five. Two barriers calculated as 1.1 eV were measured as 0.16 and 0.30 eV, and one calculated as −0.54 eV as 0.15 eV. HSE06, which hadn't been chosen beforehand, did better on the same five, with 0.37 eV in a value and 0.16 eV in a change. The barrier for electrons did worse than predicting no change, with a mean error of 1.2 eV on six junctions, whose values were derived from valence offsets and gaps, or from tunnelling fits that their authors call underestimates (Kim et al., 2017 and 2019; Cho et al., 2021). Alloys and the gaps are unchecked.", "properties": {"barrier for holes": {"bar": "missed, with too few cases, an error in a change of 0.43 eV, against a bar of 0.35 and 0.73 for predicting no change, and an error in a value of 0.58 eV, against a bar of 0.17", "least_change_taken_as_resolved": "0.75 eV"}}, "failed": {"barrier for electrons": "an error in a change of 0.83 eV, against a bar of 0.13 and 0.27 for predicting no change"}}, "warnings": "An alloy is one small ordered cell, the interfaces are undoped, and the atoms don't vibrate. Whether a layer could be grown, or would relax its strain, separate or take another structure, is untested. Each bulk layer keeps a centre of inversion, so a ferroelectric is calculated unpolarised. The superlattice's free planes can polarise. In five junctions with a titanate, barring their moves in the plane changed the r²SCAN line-up by up to 0.05 eV. Relaxed in the DFT code's r²SCAN, eleven alloys' lattice constants lay from 0.1% below to 0.8% above the interpolated ones, so an alloy's strains can be out by that much. Two B cations in equal amounts are in rock-salt order, whose gap may be far from a random alloy's. The layers share an AO plane at one interface and a BO₂ plane at the other, and the barriers are the mean of the two. Those planes leave no charge even where the cations' valences differ, so any electron gas is left out.", "definitions": "The barrier for electrons is the second layer's conduction edge less the first's, and that for holes is the first's valence edge less the second's. Of the four methods, the last is the result, and the only one that the check against measurements speaks of. The substrate only sets the lattice in the plane. Strain is positive under tension, against a lattice that in an alloy is interpolated linearly between calculated ones.", "barriers_from_the_first_layer_into_the_second_eV": {"r²SCAN": {"electrons": 0.281, "holes": -0.4}, "HSE06": {"electrons": 0.592, "holes": -0.443}, "dielectric-dependent hybrid": {"electrons": 0.479, "holes": -0.58}, "that hybrid with spin–orbit coupling": {"electrons": 0.574, "holes": -0.53}}, "calculated_alignment": "staggered (type II)", "layers": [{"material": "SrHfO₃", "is_an_ordered_model_of_an_alloy": false, "strains_along_the_cell_vectors_in_the_plane_percent": [-2.37, -2.37], "principal_strains_in_the_plane_percent": [-2.37, -2.37], "strain_along_the_growth_percent": 2.41, "mean_bonds_A": {"Hf–O": 2.066}, "mean_B_O_B_angles_degrees": {"in the plane": 152.9, "across the plane": 178.4}, "electronic_permittivity_r2scan": 4.11, "share_of_exact_exchange": 0.244, "orbitals_of_the_edges_r2scan": {"valence": {"O 2p": 0.98, "Hf 5p": 0.008, "Hf 4f": 0.01}, "conduction": {"O 2p": 0.034, "Hf 5d": 0.964}}, "gap_eV": {"r²SCAN": 4.685, "HSE06": 5.765, "dielectric-dependent hybrid": 6.457, "that hybrid with spin–orbit coupling": 6.313}, "structure_before_relaxing_A": {"symbols": ["O", "O", "O", "O", "O", "O", "O", "O", "O", "O", "O", "O", "Hf", "Hf", "Hf", "Hf", "Sr", "Sr", "Sr", "Sr"], "cell": [[5.643, 0.0, 0.0], [0.0, 5.643, 0.0], [0.0, 0.0, 8.292497]], "positions": [[1.269675, 1.551825, -0.207316], [4.091175, 1.269675, 0.207316], [1.551825, 4.373325, -0.207316], [4.373325, 4.091175, 0.207316], [0.282145, 0.0, 2.073124], [2.539355, 2.8215, 2.073124], [1.551825, 1.269675, 4.353565], [4.373325, 1.551825, 3.938932], [1.269675, 4.091175, 4.353565], [4.091175, 4.373325, 3.938932], [-0.282145, 0.0, 6.219373], [3.103645, 2.8215, 6.219373], [0.0, 0.0, 0.0], [2.8215, 2.8215, 0.0], [0.0, 0.0, 4.146248], [2.8215, 2.8215, 4.146248], [2.8215, 0.0, 2.073124], [0.0, 2.8215, 2.073124], [2.8215, 0.0, 6.219373], [0.0, 2.8215, 6.219373]]}, "structure_after_relaxing_A": {"symbols": ["O", "O", "O", "O", "O", "O", "O", "O", "O", "O", "O", "O", "Hf", "Hf", "Hf", "Hf", "Sr", "Sr", "Sr", "Sr"], "cell": [[5.643, 0.0, 0.0], [0.0, 5.643, 0.0], [0.0, -0.003519, 8.371174]], "positions": [[1.07065, 1.747306, 8.35334], [3.89215, 1.070674, 0.017834], [1.75085, 4.568806, 8.35334], [4.57235, 3.892174, 0.017834], [0.028675, -0.00088, 2.092793], [2.792825, 2.82062, 2.092793], [1.75085, 1.068915, 4.203421], [4.57235, 1.749066, 4.167753], [1.07065, 3.890415, 4.203421], [3.89215, 4.570566, 4.167753], [5.614325, -0.00264, 6.27838], [2.850175, 2.81886, 6.27838], [-0.0, -0.0, -0.0], [2.8215, 2.8215, 0.0], [0.0, -0.00176, 4.185587], [2.8215, 2.81974, 4.185587], [2.813785, -0.00088, 2.092793], [0.007715, 2.82062, 2.092793], [2.829215, -0.00264, 6.27838], [-0.007715, 2.81886, 6.27838]]}}, {"material": "LaSc₀.₇₅Y₀.₂₅O₃", "is_an_ordered_model_of_an_alloy": true, "strains_along_the_cell_vectors_in_the_plane_percent": [-2.71, -2.71], "principal_strains_in_the_plane_percent": [-2.71, -2.71], "strain_along_the_growth_percent": 2.85, "mean_bonds_A": {"Sc–O": 2.098, "Y–O": 2.207}, "mean_B_O_B_angles_degrees": {"in the plane": 145.1, "across the plane": 148.4}, "electronic_permittivity_r2scan": 4.55, "share_of_exact_exchange": 0.22, "orbitals_of_the_edges_r2scan": {"valence": {"O 2p": 0.955, "Y 4p": 0.005, "La 5p": 0.01, "La 5d": 0.02, "La 4f": 0.006}, "conduction": {"O 2p": 0.026, "Sc 3d": 0.555, "Y 4d": 0.064, "La 5d": 0.101, "La 4f": 0.253}}, "gap_eV": {"r²SCAN": 4.566, "HSE06": 5.914, "dielectric-dependent hybrid": 6.355, "that hybrid with spin–orbit coupling": 6.356}, "structure_before_relaxing_A": {"symbols": ["O", "O", "O", "O", "O", "O", "O", "O", "O", "O", "O", "O", "Sc", "Sc", "Sc", "Y", "La", "La", "La", "La"], "cell": [[5.643, 0.0, 0.0], [0.0, 5.643, 0.0], [0.0, 0.0, 8.338166]], "positions": [[1.269675, 1.551825, -0.208465], [4.091175, 1.269675, 0.208465], [1.551825, 4.373325, -0.208465], [4.373325, 4.091175, 0.208465], [0.282135, 0.0, 2.084541], [2.539365, 2.8215, 2.084541], [1.269675, 1.551825, 4.377548], [4.091175, 1.269675, 3.960618], [1.551825, 4.373325, 4.377548], [4.373325, 4.091175, 3.960618], [-0.282135, 0.0, 6.253624], [3.103635, 2.8215, 6.253624], [0.0, 0.0, 0.0], [2.8215, 2.8215, 0.0], [0.0, 0.0, 4.169083], [2.8215, 2.8215, 4.169083], [2.8215, 0.0, 2.084541], [0.0, 2.8215, 2.084541], [2.8215, 0.0, 6.253624], [0.0, 2.8215, 6.253624]]}, "structure_after_relaxing_A": {"symbols": ["O", "O", "O", "O", "O", "O", "O", "O", "O", "O", "O", "O", "Sc", "Sc", "Sc", "Y", "La", "La", "La", "La"], "cell": [[5.643, 0.0, 0.0], [0.0, 5.643, 0.0], [-0.05965, -0.008351, 8.435764]], "positions": [[1.107126, 1.647037, 7.997032], [3.988251, 1.159031, 0.440987], [1.595099, 4.475618, 7.994777], [4.476224, 3.987612, 0.438732], [0.564337, 0.172383, 2.09127], [2.243771, 2.991992, 2.030754], [1.006953, 1.678838, 4.742494], [3.959802, 1.062726, 3.665963], [1.623548, 4.571923, 4.769801], [4.576397, 3.955811, 3.69327], [5.019013, -0.180735, 6.344494], [3.339579, 2.642657, 6.40501], [-0.0, 0.0, -0.0], [2.8215, 2.8215, -0.0], [-0.029825, -0.004176, 4.217882], [2.791675, 2.817324, 4.217882], [2.891601, -0.221944, 2.034648], [-0.083978, 2.581021, 2.05536], [2.69175, 0.213593, 6.401116], [0.024328, 3.053628, 6.380405]]}}], "superlattice": {"thicknesses_A": {"LaSc₀.₇₅Y₀.₂₅O₃": 23.2, "SrHfO₃": 27.2}, "atoms_held": [1, 3, 6, 8, 11, 14, 17, 20, 23, 26, 29, 31, 34, 36, 39, 42, 45, 48, 51, 53, 56, 59, 63, 66, 70, 73, 76, 79, 82, 85, 89, 92, 95, 98, 102, 105, 108, 111, 115, 118], "structure_before_relaxing_A": {"symbols": ["O", "O", "O", "O", "O", "O", "O", "O", "O", "O", "O", "O", "O", "O", "O", "O", "O", "O", "O", "O", "O", "O", "O", "O", "O", "O", "O", "O", "O", "O", "O", "O", "O", "Sc", "Sc", "Sc", "Sc", "Sc", "Sc", "Sc", "Sc", "Y", "Y", "Y", "La", "La", "La", "La", "La", "La", "La", "La", "La", "La", "La", "O", "O", "O", "O", "O", "O", "O", "O", "O", "O", "O", "O", "O", "O", "O", "O", "O", "O", "O", "O", "O", "O", "O", "O", "O", "O", "O", "O", "O", "O", "O", "O", "O", "O", "O", "O", "O", "O", "O", "Hf", "Hf", "Hf", "Hf", "Hf", "Hf", "Hf", "Hf", "Hf", "Hf", "Hf", "Hf", "Hf", "Sr", "Sr", "Sr", "Sr", "Sr", "Sr", "Sr", "Sr", "Sr", "Sr", "Sr", "Sr", "Sr"], "cell": [[5.643, 0.0, 0.0], [0.0, 5.643, 0.0], [-0.164038, -0.034402, 50.404667]], "positions": [[1.002738, 1.620986, 49.965934], [1.107126, 1.647037, 7.997032], [1.047476, 1.638686, 16.432796], [3.928601, 1.15068, 8.876751], [3.868951, 1.142329, 17.312515], [1.490711, 4.449567, 49.963679], [1.595099, 4.475618, 7.994777], [1.535449, 4.467267, 16.430541], [4.416574, 3.979261, 8.874496], [4.356924, 3.97091, 17.31026], [0.564337, 0.172383, 2.09127], [0.504687, 0.164032, 10.527034], [0.445037, 0.155681, 18.962798], [2.243771, 2.991992, 2.030754], [2.184121, 2.983641, 10.466518], [2.124471, 2.97529, 18.902282], [1.006953, 1.678838, 4.742494], [0.947303, 1.670487, 13.178258], [0.887653, 1.662136, 21.614022], [3.959802, 1.062726, 3.665963], [3.900152, 1.054375, 12.101727], [3.840502, 1.046024, 20.537491], [1.623548, 4.571923, 4.769801], [1.563898, 4.563572, 13.205565], [1.504248, 4.555221, 21.641329], [4.576397, 3.955811, 3.69327], [4.516747, 3.94746, 12.129034], [4.457097, 3.939109, 20.564798], [5.019013, 5.462265, 6.344494], [4.959363, 5.453914, 14.780258], [3.339579, 2.642657, 6.40501], [3.279929, 2.634306, 14.840774], [3.220279, 2.625955, 23.276538], [-0.0, 0.0, -0.0], [5.58335, 5.634649, 8.435764], [5.5237, 5.626298, 16.871528], [2.76185, 2.813149, 8.435764], [2.7022, 2.804798, 16.871528], [5.613175, 5.638824, 4.217882], [5.553525, 5.630473, 12.653646], [5.493875, 5.622122, 21.08941], [2.791675, 2.817324, 4.217882], [2.732025, 2.808973, 12.653646], [2.672375, 2.800622, 21.08941], [2.891601, 5.421056, 2.034648], [2.831951, 5.412705, 10.470412], [2.772301, 5.404354, 18.906176], [5.559022, 2.581021, 2.05536], [5.499372, 2.57267, 10.491124], [5.439722, 2.564319, 18.926888], [2.69175, 0.213593, 6.401116], [2.6321, 0.205242, 14.83688], [0.024328, 3.053628, 6.380405], [-0.035322, 3.045277, 14.816169], [5.548028, 3.036926, 23.251933], [0.906612, 1.72698, 25.273311], [0.906612, 1.723461, 33.644485], [0.906612, 1.719942, 42.015659], [3.728113, 1.046829, 25.308979], [3.728112, 1.04331, 33.680153], [3.728112, 1.039791, 42.051327], [3.89215, 1.070674, 0.017834], [1.586812, 4.54848, 25.273311], [1.586812, 4.544961, 33.644485], [1.586812, 4.541442, 42.015659], [4.408312, 3.868329, 25.308979], [4.408312, 3.86481, 33.680153], [4.408312, 3.861291, 42.051327], [4.57235, 3.892174, 0.017834], [5.507637, 5.618275, 27.383938], [5.507638, 5.614756, 35.755112], [-0.135363, 5.611237, 44.126286], [2.628788, 2.796775, 27.383938], [2.628788, 2.793256, 35.755112], [2.628788, 2.789737, 44.126286], [1.586812, 1.04507, 29.494566], [1.586812, 1.041551, 37.86574], [1.586812, 1.038032, 46.236914], [4.408312, 1.725221, 29.458898], [4.408312, 1.721702, 37.830072], [4.408312, 1.718183, 46.201246], [0.906612, 3.86657, 29.494566], [0.906612, 3.863051, 37.86574], [0.906612, 3.859532, 46.236914], [3.728112, 4.546721, 29.458898], [3.728112, 4.543202, 37.830072], [3.728112, 4.539683, 46.201246], [5.450288, 5.620034, 23.198351], [5.450288, 5.616515, 31.569525], [5.450288, 5.612996, 39.940699], [5.450288, 5.609477, 48.311873], [2.686138, 2.795015, 31.569525], [2.686138, 2.791496, 39.940699], [2.686137, 2.787977, 48.311873], [5.478962, 5.619155, 25.291145], [5.478963, 5.615636, 33.662319], [5.478962, 5.612117, 42.033493], [2.657462, 2.797655, 25.291145], [2.657462, 2.794136, 33.662319], [2.657462, 2.790617, 42.033493], [2.8215, 2.8215, 0.0], [5.478962, 5.617395, 29.476732], [5.478962, 5.613876, 37.847906], [5.478963, 5.610357, 46.21908], [2.657462, 2.795895, 29.476732], [2.657462, 2.792376, 37.847906], [2.657462, 2.788857, 46.21908], [2.649748, 5.618275, 27.383938], [2.649748, 5.614756, 35.755112], [2.649748, 5.611237, 44.126286], [5.486678, 2.796775, 27.383938], [5.486678, 2.793256, 35.755112], [5.486678, 2.789737, 44.126286], [2.665178, 5.620034, 23.198351], [2.665178, 5.616515, 31.569525], [2.665178, 5.612996, 39.940699], [2.665178, 5.609477, 48.311873], [5.471248, 2.795015, 31.569525], [5.471248, 2.791496, 39.940699], [5.471248, 2.787977, 48.311873]]}, "structure_after_relaxing_A": {"symbols": ["O", "O", "O", "O", "O", "O", "O", "O", "O", "O", "O", "O", "O", "O", "O", "O", "O", "O", "O", "O", "O", "O", "O", "O", "O", "O", "O", "O", "O", "O", "O", "O", "O", "Sc", "Sc", "Sc", "Sc", "Sc", "Sc", "Sc", "Sc", "Y", "Y", "Y", "La", "La", "La", "La", "La", "La", "La", "La", "La", "La", "La", "O", "O", "O", "O", "O", "O", "O", "O", "O", "O", "O", "O", "O", "O", "O", "O", "O", "O", "O", "O", "O", "O", "O", "O", "O", "O", "O", "O", "O", "O", "O", "O", "O", "O", "O", "O", "O", "O", "O", "Hf", "Hf", "Hf", "Hf", "Hf", "Hf", "Hf", "Hf", "Hf", "Hf", "Hf", "Hf", "Hf", "Sr", "Sr", "Sr", "Sr", "Sr", "Sr", "Sr", "Sr", "Sr", "Sr", "Sr", "Sr", "Sr"], "cell": [[5.643, 0.0, 0.0], [0.0, 5.643, 0.0], [-0.164038, -0.034402, 50.404667]], "positions": [[0.916939, 1.704905, 50.173573], [1.107126, 1.647037, 7.997032], [1.047644, 1.637069, 16.427048], [3.928601, 1.15068, 8.876751], [3.866299, 1.141169, 17.310186], [1.59831, 4.530921, 50.173489], [1.595099, 4.475618, 7.994777], [1.533421, 4.467069, 16.426045], [4.416574, 3.979261, 8.874496], [4.35627, 3.971139, 17.316756], [0.542577, 0.157897, 2.112995], [0.504687, 0.164032, 10.527034], [0.433531, 0.152894, 18.953111], [2.296107, 2.954651, 2.021376], [2.184121, 2.983641, 10.466518], [2.127253, 2.969807, 18.89266], [1.007824, 1.681514, 4.734571], [0.947303, 1.670487, 13.178258], [0.825726, 1.711215, 21.531355], [3.963854, 1.069445, 3.653268], [3.900152, 1.054375, 12.101727], [3.826124, 1.036812, 20.527797], [1.628477, 4.573079, 4.760618], [1.563898, 4.563572, 13.205565], [1.455083, 4.514037, 21.574258], [4.57554, 3.954602, 3.681589], [4.516747, 3.94746, 12.129034], [4.447735, 3.93327, 20.62007], [5.01747, 5.45904, 6.343639], [4.959363, 5.453914, 14.780258], [3.342193, 2.64099, 6.405463], [3.279929, 2.634306, 14.840774], [3.165666, 2.71289, 23.293043], [0.04815, -0.030464, -0.027582], [5.58335, 5.634649, 8.435764], [5.51901, 5.628844, 16.867497], [2.76185, 2.813149, 8.435764], [2.701977, 2.803682, 16.870465], [5.608616, 5.634657, 4.211712], [5.553525, 5.630473, 12.653646], [5.515111, 5.629805, 21.050912], [2.802812, 2.817882, 4.228175], [2.732025, 2.808973, 12.653646], [2.65533, 2.789748, 21.075149], [2.875747, 5.42978, 2.020709], [2.831951, 5.412705, 10.470412], [2.764193, 5.402336, 18.905208], [5.563313, 2.559961, 2.043895], [5.499372, 2.57267, 10.491124], [5.436281, 2.571833, 18.944975], [2.690719, 0.210884, 6.401879], [2.6321, 0.205242, 14.83688], [0.028661, 3.051907, 6.379255], [-0.035322, 3.045277, 14.816169], [5.549746, 3.074962, 23.146157], [0.952677, 1.713857, 24.988404], [0.906612, 1.723461, 33.644485], [0.902053, 1.726669, 41.989656], [3.74486, 1.099231, 25.584961], [3.728112, 1.04331, 33.680153], [3.734292, 1.050273, 42.071208], [3.977014, 1.171736, 0.372872], [1.491041, 4.483286, 25.036354], [1.586812, 4.544961, 33.644485], [1.589985, 4.546604, 41.990458], [4.37882, 3.930838, 25.56359], [4.408312, 3.86481, 33.680153], [4.398841, 3.871432, 42.072914], [4.472106, 3.967351, 0.378325], [5.729033, 5.675856, 27.386328], [5.507638, 5.614756, 35.755112], [-0.049449, 5.59565, 44.126461], [2.414917, 2.832657, 27.395283], [2.628788, 2.793256, 35.755112], [2.540707, 2.76948, 44.12361], [1.599033, 1.037179, 29.591641], [1.586812, 1.041551, 37.86574], [1.55564, 1.078592, 46.326556], [4.380507, 1.69297, 29.387733], [4.408312, 1.721702, 37.830072], [4.409286, 1.726656, 46.101113], [0.906005, 3.863123, 29.580514], [0.906612, 3.863051, 37.86574], [0.942563, 3.896368, 46.324768], [3.768438, 4.508326, 29.380316], [3.728112, 4.543202, 37.830072], [3.724707, 4.5428, 46.092111], [5.048483, 5.49584, 23.253581], [5.393709, 5.636607, 31.568473], [5.450288, 5.612996, 39.940699], [5.223034, 5.570802, 48.299753], [2.744359, 2.821121, 31.570605], [2.686138, 2.791496, 39.940699], [2.911743, 2.757718, 48.308202], [5.433792, 5.675473, 25.279485], [5.478963, 5.615636, 33.662319], [5.483091, 5.617827, 42.041481], [2.699444, 2.836152, 25.310488], [2.657462, 2.794136, 33.662319], [2.651608, 2.795737, 42.030864], [2.766525, 2.804098, -0.047314], [5.499032, 5.614748, 29.47408], [5.478962, 5.613876, 37.847906], [5.462097, 5.620053, 46.241232], [2.643907, 2.788004, 29.482619], [2.657462, 2.792376, 37.847906], [2.671532, 2.79772, 46.202918], [2.629785, 5.592605, 27.430616], [2.649748, 5.614756, 35.755112], [2.624529, 5.638505, 44.118923], [5.50568, 2.786357, 27.422472], [5.486678, 2.793256, 35.755112], [5.507503, 2.818072, 44.120658], [2.594833, 5.827672, 23.209496], [2.691465, 5.588275, 31.580571], [2.665178, 5.612996, 39.940699], [2.683592, 5.626205, 48.275936], [5.450977, 2.772387, 31.577976], [5.471248, 2.791496, 39.940699], [5.455588, 2.811332, 48.281674]]}}, "run_times": ["r²SCAN relaxation of a strained layer in the DFT code, 4 runs (20 atoms): 27 to 102 s each on 16 vCPUs (AMD EPYC, Intel Xeon).", "r²SCAN bands and permittivity of a strained layer in the DFT code, 2 runs (20 atoms): 143 to 231 s each on 16 vCPUs (AMD EPYC, Intel Xeon).", "r²SCAN, HSE06, dielectric-dependent hybrid and spin–orbit levels of a strained layer in the DFT code, 2 runs (20 atoms): 274 to 477 s each on 16 vCPUs (AMD EPYC, Intel Xeon).", "r²SCAN relaxation of the superlattice (120 atoms): 412 s on 16 vCPUs (Intel Xeon)."]}